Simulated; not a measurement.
{"formula": "Pd6AgZn", "space_group": "P4/mmm", "property": "Bader charges", "method": {"name": "r²SCAN, with Bader's analysis of the density", "program": "our DFT code", "known_error": "In our tests on over 100 crystals, our DFT code's and VASP's mean charges of an element differed by 0.01 e in the median, and by about 0.3 e at most, in perchlorates, where our DFT code's match a calculation with all the electrons."}, "notes": ["A Bader charge is not an oxidation state: in a salt it's usually smaller, and in an alloy it also counts how the atoms share the space.", "Our own script averages the atoms' charges, and gives any maximum of the density on a bond between two like atoms of a non-metal or metalloid to those atoms.", "Electrons between the atoms, as in an electride, count as an atom's unless the density has a maximum there."], "values": {"mean_charges_e": {"Pd": -0.13, "Ag": 0.16, "Zn": 0.59}, "mean_basin_volumes_Å3": {"Pd": 15.6, "Ag": 14.9, "Zn": 11.1}}, "structure": {"cell": {"a": 3.949, "c": 7.675}, "sites": [["Pd", "1a", 0, 0, 0], ["Pd", "1b", 0, 0, 0.5], ["Pd", "4i", 0, 0.5, 0.2589], ["Ag", "1c", 0.5, 0.5, 0], ["Zn", "1d", 0.5, 0.5, 0.5]], "relaxed_in": "r²SCAN", "starting_structure": "a calculated one from the Alexandria database"}, "ground_state": {"method": "r²SCAN", "program": "our DFT code", "energy_above_hull_meV_per_atom": 20, "magnetic_order": "none"}, "run_times": {"this_property": ["Our DFT code, r²SCAN single point with Bader charges (8 atoms, 810 k-points): 21 s on 4 vCPUs (AMD EPYC)."]}}